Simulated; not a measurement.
{"formula": "NaPb2NpBr8", "space_group": "P2/m", "property": "electric field gradients and quadrupole couplings", "method": {"name": "r²SCAN+U (U = 1 eV on Np)", "program": "dft", "known_error": "In our tests on 74 crystals, none a known magnet or with a U, 83 quadrupole couplings lay typically 10% from the measured ones, but small ones can be far off, and in four salts with nearly degenerate d orbitals Fe's Mössbauer splittings were mostly 1.6 to 3 times too large."}, "notes": ["The gradients are for atoms at rest. Vzz is the tensor's principal value of largest size. A coupling is the size of eQVzz/h, for the isotope's tabulated quadrupole moment Q (Stone, IAEA, INDC(NDS)-0833, 2021). A site's number counts its element's sites in the structure's order.", "Spin–orbit coupling is left out, which can move the gradients at and beside Pb and Np. In our tests it moved some heavy elements' by next to nothing, and Bi's in Bi₂Se₃ by over half.", "We haven't compared a gradient at Pb with measurement, so the known error doesn't cover it.", "The gradients are those of the magnetic state, whose order, uneven filling of the orbitals or slight distortion can give a site a gradient or an asymmetry that the structure's symmetry forbids. Where it makes a site's atoms differ, the largest is given. An NQR line leaves out the hyperfine field of that order, which would split it.", "The remaining notes are on the crystal's structure and ground state.", "The ground state's moments on neptunium are the spins alone, without the orbital moments that spin–orbit coupling brings. The real moments on neptunium, and their order, may be quite different, or they may vanish.", "With spin–orbit coupling a gap in r²SCAN+U is usually too narrow, so it needn't be nearer the real one than the gap without.", "r²SCAN+U can choose the wrong magnetic order, or give one to a crystal that really has none."], "caution": "Some of these results are doubtful; see the notes after them.", "values": {"sites": {"Na": {"Vzz_1e21_V_per_m2": 0.142, "asymmetry": 0.98, "isotope": "23Na", "quadrupole_coupling_size_MHz": 0.358, "highest_NQR_line_MHz": 0.205}, "Pb": {"Vzz_1e21_V_per_m2": -6.08, "asymmetry": 0.92}, "Np": {"Vzz_1e21_V_per_m2": null}, "Br1": {"Vzz_1e21_V_per_m2": -17.6, "asymmetry": 0.06, "Vzz_axis": "at 88° to its shortest bond (to Pb)", "isotope": "79Br", "quadrupole_coupling_size_MHz": 132, "highest_NQR_line_MHz": 65.8}, "Br2": {"Vzz_1e21_V_per_m2": -13.1, "asymmetry": 0.65, "Vzz_axis": "at 80° to its shortest bond (to Np)", "isotope": "79Br", "quadrupole_coupling_size_MHz": 98.0, "highest_NQR_line_MHz": 52.4}, "Br3": {"Vzz_1e21_V_per_m2": 12.9, "asymmetry": 0.81, "Vzz_axis": "at 32° to its shortest bond (to Np)", "isotope": "79Br", "quadrupole_coupling_size_MHz": 96.5, "highest_NQR_line_MHz": 53.2}}}, "structure": {"cell": {"a": 6.838, "b": 8.895, "c": 7.107, "beta": 90.44}, "sites": [["Na", "1a", 0, 0, 0], ["Pb", "2l", 0.5, 0.2402, 0.5], ["Np", "1b", 0, 0.5, 0], ["Br", "2m", 0.2554, 0, 0.6571], ["Br", "2n", 0.2415, 0.5, 0.6635], ["Br", "4o", 0.2413, 0.2569, 0.1483]], "relaxed_in": "r²SCAN+U (U = 1 eV on Np)", "starting_structure": "a calculated one from the Alexandria database"}, "ground_state": {"method": "r²SCAN+U", "program": "dft", "energy_above_hull_meV_per_atom": 32, "magnetic_order": "ferromagnetic", "kind_of_order_is_decided_in_this_method": false}, "notes_on_the_results": {"notes": ["In 10²¹ V/m², Vzz comes out as +7.93 (asymmetry 0.42) at Np. That isn't given as a value, since the f shell may be partly filled, and this calculation can't be relied on for which of its orbitals are filled.", "By Löwdin's projections, Br1's p orbital along the axis of Vzz holds 1.94 electrons, and the two across it 1.76 each on average; Br2's p orbital along the axis of Vzz holds 1.89 electrons, and the two across it 1.75 each on average; Br3's p orbital along the axis of Vzz holds 1.71 electrons, and the two across it 1.87 each on average. These counts move charge from anions to cations, so they compare only between sites with like neighbours, and to about 0.03 electron. In our tests an imbalance of under 0.2 electron followed the gradient poorly.", "Where the asymmetry is near 1, Vzz's sign and axis say little.", "The remaining notes are on the crystal's structure and ground state.", "The magnetic order is undecided, since the lowest states are too close to rank with confidence.", "The electrons with a U may settle in several states, and this is the lowest that a search found in this cell."]}, "run_times": {"this_property": ["r²SCAN+U single point with electric field gradients (12 atoms, 96 k-points, spin-polarised): 50 s on 16 vCPUs (Intel Xeon).", "r²SCAN+U single point (12 atoms, 96 k-points, spin-polarised): 64 s on 16 vCPUs (Intel Xeon).", "Together these used 30 vCPU-minutes."]}}